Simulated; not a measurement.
{"formula": "TiGeTe6", "space_group": "C2/m", "property": "point defect", "of": {"defect": "Br on Te's site", "site": ["Te", "4i", 0.3456, 0, 0.9812]}, "method": {"name": "r²SCAN+rVV10 supercell at one k-point, searched from several starting structures in PBEsol, corrected for its size, and set against HSE06's band edges", "program": "VASP 6.6.1, with our DFT code for the band edges and the permittivity, and pydefect 0.10.1 for the correction"}, "notes": ["Br₂ is taken as no richer than at 1000 K and 1 bar, and all else is at 0 K."], "caution": "Some of these results are doubtful; see the notes after them.", "values": {"host_band_gap_eV": 0.56, "stable_charges": [1, -1], "further_charges_may_be_stable": true, "transition_levels": [{"charges": "+1/-1", "above_valence_band_eV": 0.54, "below_conduction_band_eV": 0.02}], "formation_energy_with_fermi_level_at_valence_band_top_eV": {"+1": 0.31, "-1": 1.39, "-3": 2.54}, "formation_energy_with_fermi_level_in_mid_gap_eV": 0.59, "growth_for_these_energies": {"favours_the_defect": "most", "chemical_potentials_from_elements_at_0_K_eV": {"Br": -1.08, "Te": -0.02}, "in_equilibrium_with": ["Br₂ gas at 1000 K and 1 bar", "solid GeTe from Alexandria", "solid TiBr₃ from the Materials Project"]}}, "structure": {"cell": {"a": 14.289, "b": 3.916, "c": 17.631, "beta": 104.96}, "sites": [["Ti", "4i", 0.2357, 0, 0.2598], ["Ge", "4i", 0.2203, 0, 0.4066], ["Te", "4i", 0.0893, 0, 0.1163], ["Te", "4i", 0.1281, 0, 0.6545], ["Te", "4i", 0.1831, 0, 0.8202], ["Te", "4i", 0.3456, 0, 0.9812], ["Te", "4i", 0.3746, 0, 0.5361], ["Te", "4i", 0.4149, 0, 0.7459]], "relaxed_in": "r²SCAN+rVV10", "starting_structure": "a calculated one from the Materials Project"}, "ground_state": {"method": "r²SCAN+rVV10", "program": "our DFT code", "energy_above_hull_meV_per_atom": 0, "magnetic_order": "none"}, "notes_on_the_results": {"notes": ["Charges from +1 to −3 were calculated, in a supercell of 80 atoms whose images lie 12.1 Å apart. There, at one mean-value k-point, away from Γ, VASP relaxed 21 defect structures with PBEsol, and then, with r²SCAN+rVV10, the best at each charge that the defect held. A relaxation stops, often at its first step in the second functional, once it is predicted to gain under 4 meV more in the first or 8 meV in the second, and that gain is counted. One that runs out of steps may have up to 50 meV left. The size correction (after Kumagai and Oba) uses a static permittivity of 9 to 66 by axis, from our DFT code's perturbation theory with r²SCAN. That functional gives this crystal a direct gap of only 0.53 eV, so the permittivity is a rough one, from a coarse k-mesh that avoids the points of high symmetry. Of three sites it is on the one that is lowest at a charge of +1, by 0.26 and 0.81 eV in PBEsol. Its other charges were started only there, and on another site its levels may differ. Of the six sites that Te has, only three were calculated.", "Aligned by the mean electrostatic potential, HSE06's valence-band top lies 0.06 eV below r²SCAN+rVV10's, and its conduction-band bottom 0.12 eV above r²SCAN+rVV10's, whose gap is 0.38 eV with the supercell's settings. These values leave out spin–orbit coupling, which narrows the ground state's gap by 0.05 eV. Unless it is said below, a deep level stays put while those edges move, so its depth changes by that edge's shift.", "The level (+1/−1) takes more than one electron at once, but there the charge 0 lies 0.02 eV higher by a hydrogen-like estimate, so near that a negative U isn't shown.", "At a charge of +1, it has 5 Te at 3.04 to 3.71 Å, where Te had 5 Te at 2.91 to 3.56 Å. At a charge of −1, it has 9 Te at 3.11 to 3.77 Å, where Te had 5 Te at 2.91 to 3.92 Å, and lies 0.7 Å off the site.", "At a charge of −3 it or the atoms near it can rearrange, but the best such structure that was found misses being stable by 0.04 eV where it comes nearest: it has 5 Te at 3.12 to 3.58 Å, where Te had 5 Te at 2.91 to 3.56 Å.", "These further numbers aren't settled. A state at a charge of −2 isn't counted, since a carrier might trap itself more deeply. If it is counted, then by r²SCAN+rVV10's own states, at +1, −1, −2 and −3, (+1/−2) lies 0.03 eV below the conduction-band bottom.", "The level (+1/−1) lies so near the conduction-band bottom that the charge −1 may not be stable. Only the nearest neighbours are listed, so longer bonds may be left out.", "The remaining notes are on the crystal's structure and ground state.", "In r²SCAN+rVV10, a gap as narrow as this crystal's is often half the real one, or less."], "on_the_method": {"known_error": "Twenty donors' levels were 0.15 eV from measured ones on average, but the seven deeper than 0.1 eV were 0.4 off and the worst 1.4; formation energies were 0.5 eV off for Schottky and Frenkel pairs, nearly all in halides, and a like calculation of neutral oxygen vacancies was 0.8 eV off."}}, "run_times": {"this_property": ["Our DFT code, r²SCAN single point (16 atoms, 24 k-points): 12 s on 4 vCPUs (AMD EPYC).", "Our DFT code, r²SCAN single point (16 atoms, 90 k-points): 7 s on 16 vCPUs (AMD EPYC).", "Our DFT code, r²SCAN single point with band energies, 4 runs (16 atoms, 60 k-points): from 11 s (bands at 11 k-points) to 37 s (bands at 88 k-points) on 16 vCPUs (AMD EPYC), summing to 91 s.", "Our DFT code, HSE06 single point with band energies (16 atoms, 40 k-points, bands at 9 k-points): 6.9 min on 32 vCPUs (AMD EPYC).", "Our DFT code, HSE06 single point (16 atoms, 40 k-points): 4.3 min on 32 vCPUs (AMD EPYC).", "Our DFT code, r²SCAN single point with band energies (16 atoms, 48 k-points, bands at 4 k-points): 25 s on 4 vCPUs (AMD EPYC).", "Our DFT code, r²SCAN DFPT permittivity and Born charges with their ground state (16 atoms, 24 k-points): 7.0 min on 16 vCPUs (AMD EPYC).", "Our DFT code, r²SCAN DFPT Γ-point phonons with their ground state (16 atoms, 24 k-points): 36 min on 16 vCPUs (AMD EPYC).", "pydefect, finite-size charge corrections, 22 runs: 2 to 4 s each on 4 vCPUs (AMD EPYC), summing to 67 s.", "Its runs, timed or not, include those on the perfect crystal, and any on an element, but not those behind its hull of competing phases."]}}